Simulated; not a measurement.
{"formula": "Sr2CuAu6Al", "space_group": "C2/m", "property": "relaxed structure and formation energy", "method": {"name": "r²SCAN", "program": "dft", "known_error": "On alloys and other crystals with few anions or none in our tests, it missed measured formation enthalpies by 0.05 eV per atom and volumes by 1.5% on average. Its competing phases and elements may have used any of our builds. Put on one zero, their energies agreed within 0.13 meV per atom in nine of ten, but about one magnetic run in fifty ended in another state."}, "notes": ["A learned potential took the relaxation's first steps, and DFT finished it. No distortion of lower symmetry was looked for, except any that an order of spins or orbitals brings, so the crystal may be unstable against one.", "The values with spin–orbit coupling rest on a further run, with no atom moved. All the others leave it out.", "The hull is built from a list of measured and predicted phases of these elements, in the same method. Most of those were relaxed by a learned potential and then loosely by DFT, which in a few left the potential's cell as it was.", "In our tests the cohesive energies of 22 transition metals missed by 0.4 eV per atom on average, and a compound carries its elements' errors in proportion.", "The states at the Fermi level are averaged over about 0.1 eV.", "A label such as Au1 counts that element's sites, in the structure's order.", "The formation energy is relative to fcc Sr (ferromagnetic in r²SCAN, unlike the real metal; the moments lower that metal by about 8 meV per Sr atom), fcc Cu, fcc Au and fcc Al.", "Our list of phases has no other structure of this formula, so none was compared."], "structure": {"cell": {"a": 12.557, "b": 5.667, "c": 8.558, "beta": 131.62}, "sites": [["Sr", "4i", 0.2594, 0, 0.8098], ["Cu", "2a", 0, 0, 0], ["Au", "4i", 0.248, 0, 0.3682], ["Au", "8j", 0.0121, 0.2461, 0.2667], ["Al", "2d", 0, 0.5, 0.5]], "relaxed_in": "r²SCAN", "before_relaxation": {"source": "a calculated one from the Alexandria database", "space_group": "C2/m", "cell": {"a": 12.615, "b": 5.825, "c": 8.559, "beta": 131.34}, "sites": [["Sr", "4i", 0.2599, 0, 0.8046], ["Cu", "2a", 0, 0, 0], ["Au", "4i", 0.2485, 0, 0.3699], ["Au", "8j", 0.0104, 0.2451, 0.2665], ["Al", "2d", 0, 0.5, 0.5]]}}, "values": {"formation_energy_eV_per_atom": -0.524, "energy_above_hull_meV_per_atom": 73, "cohesive_energy_eV_per_atom": 3.69, "band_gap_eV": 0.0, "states_at_fermi_level_per_eV_per_atom": 0.35, "unenhanced_sommerfeld_coefficient_mJ_per_K2_per_mol_of_atoms": 0.83, "density_g_per_cm3": 10.56, "volume_Å3_per_atom": 22.76, "magnetic_order": "none", "formation_energy_with_spin_orbit_eV_per_atom": -0.528, "band_gap_with_spin_orbit_eV": 0.0, "states_at_fermi_level_with_spin_orbit_per_eV_per_atom": 0.37, "dimensions_of_bonding": 3, "is_polar": false, "nearest_neighbours_Å": {"Au–Al": 2.55, "Cu–Au": 2.57, "Sr–Au": 3.19}, "neighbours": {"Sr": "11 Au at 3.19 to 3.74 Å and 2 Cu at 3.64 Å", "Cu": "6 Au (2 at 2.57 and 4 at 2.59 Å) and 4 Sr at 3.64 Å", "Au1": "1 Al at 2.56 Å, 1 Cu at 2.57 Å, 4 Au (2 at 2.84 and 2 at 2.90 Å) and 3 Sr (2 at 3.19 and 1 at 3.69 Å) [2 more Au at 3.60 Å]", "Au2": "1 Al at 2.55 Å, 1 Cu at 2.59 Å, 4 Au at 2.79 to 2.90 Å and 4 Sr at 3.31 to 3.74 Å", "Al": "6 Au (4 at 2.55 and 2 at 2.56 Å)"}, "shortest_distances_of_other_pairs_Å": {"Sr–Al": 3.77}, "lowest_mixture_of_other_formulas": [{"formula": "Sr2Au6Al3", "space_group": "R-3c", "share_of_atoms": 0.367, "formation_energy_eV_per_atom": -0.702, "structure_is_by_analogy": true}, {"formula": "SrAu5", "space_group": "P6/mmm", "share_of_atoms": 0.267, "formation_energy_eV_per_atom": -0.482, "structure_is_from": "the Materials Project"}, {"formula": "SrAu2", "space_group": "Imma", "share_of_atoms": 0.267, "formation_energy_eV_per_atom": -0.793, "structure_is_from": "the Materials Project"}, {"formula": "Cu", "share_of_atoms": 0.1}], "energy_above_that_mixture_meV_per_atom": 73}, "notes_on_the_results": {"notes": ["No lower state came from starting with parallel spins."]}, "run_times": {"relaxation_and_ground_state": ["The learned potential PET-MAD, first guess at the structure, which DFT may not use (10 atoms): 13 s on 4 vCPUs (AMD EPYC).", "r²SCAN single point, 2 runs (10 atoms): 13 s (144 k-points, light settings) and 14 s (45 k-points, spin-polarised) on 4 vCPUs (AMD EPYC).", "r²SCAN single point, 3 runs (10 atoms): from 8 s (144 k-points, spin-polarised, light settings) to 14 s (384 k-points) on 16 vCPUs, summing to 31 s.", "r²SCAN relaxation, 2 runs (10 atoms): 17 s (180 k-points, 7 steps) and 20 s (384 k-points, 5 steps) on 16 vCPUs (AMD EPYC).", "r²SCAN single point with band energies (10 atoms, 200 k-points, bands at 300 k-points): 17 s on 16 vCPUs (AMD EPYC).", "r²SCAN single point with density of states (10 atoms, 75 k-points, 600-point k-mesh for the density of states): 14 s on 16 vCPUs (AMD EPYC).", "r²SCAN+SOC single point with density of states (10 atoms, 75 k-points, 600-point k-mesh for the density of states): 51 s on 16 vCPUs (AMD EPYC).", "Together these used 43 vCPU-minutes."]}}